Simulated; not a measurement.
{"formula": "InSb", "space_group": "F-43m", "property": "a calculation that gave no result", "of": {"calculation": "a random alloy's supercell", "settings": {"element": "In", "by": "Co", "share": 0.25}}, "method": {"name": "a random alloy's supercell, for the crystal as relaxed in r²SCAN+rVV10", "program": "dft"}, "notes": ["The remaining notes are on the crystal's structure and ground state.", "With spin–orbit coupling a gap in r²SCAN+rVV10 is usually too narrow, so it needn't be nearer the real one than the gap without."], "caution": "The crystal's structure or ground state is in some doubt; see the notes after the results.", "structure": {"cell": {"a": 6.522}, "sites": [["In", "4a", 0, 0, 0], ["Sb", "4c", 0.25, 0.25, 0.25]], "relaxed_in": "r²SCAN+rVV10", "starting_structure": "a measured one from the Crystallography Open Database"}, "ground_state": {"method": "r²SCAN+rVV10", "program": "dft", "energy_above_hull_meV_per_atom": 0, "magnetic_order": "none"}, "notes_on_the_results": {"notes": ["It was stopped before it finished.", "The remaining notes are on the crystal's structure and ground state.", "In r²SCAN+rVV10, a gap as narrow as this crystal's is often half the real one, or less."]}, "run_times": {"this_calculation": ["The learned potential PET-OMat, first guess at the structure, which DFT may not use (2 atoms): 9 s on 4 vCPUs (AMD EPYC).", "r²SCAN+rVV10 single point, 11 runs: from 3 s (2 atoms, 11×11×11 k-mesh, light settings) to 79 s (4 atoms, 864 k-points, spin-polarised, light settings) on 4 vCPUs, summing to 3.5 min.", "r²SCAN+rVV10 single point, 3 runs (8 atoms, 432 k-points, spin-polarised, light settings): 15 to 38 s each on 16 vCPUs (AMD EPYC), summing to 74 s.", "r²SCAN+rVV10 relaxation, 3 runs (2 atoms, spin-polarised): from 21 s (9×9×9 k-mesh, 2 steps) to 29 s (2,000 k-points, 4 steps) on 4 vCPUs (AMD EPYC), summing to 74 s.", "r²SCAN+rVV10 relaxation, 5 runs (spin-polarised): from 31 s (4 atoms, 400 k-points, 3 steps) to 3.0 min (4 atoms, 2,916 k-points, 7 steps) on 16 vCPUs (AMD EPYC), summing to 7.0 min.", "r²SCAN+rVV10 single point with band energies (4 atoms, 2,916 k-points, bands at 266 k-points, spin-polarised): 50 s on 16 vCPUs (AMD EPYC).", "The learned potential PET-OMat, relaxations of the shaken end members, with the choice of their supercell (64 atoms): 1.9 min on 4 vCPUs (AMD EPYC).", "icet and the learned potential PET-OMat, search for a special quasirandom structure, and its relaxation to start DFT from (64 atoms): 1.9 min on 4 vCPUs (AMD EPYC).", "r²SCAN+rVV10 relaxation, with its SCF unconverged (64 atoms, 3×3×3 k-mesh, spin-polarised): 3.3 h on 16 vCPUs (Intel Xeon).", "r²SCAN+rVV10 relaxation, out of memory (64 atoms, 3×3×3 k-mesh, spin-polarised): 4 s on 32 vCPUs (AMD EPYC).", "r²SCAN+rVV10 relaxation, unfinished (64 atoms, 3×3×3 k-mesh, spin-polarised): 11 h on 16 vCPUs (AMD EPYC).", "Together these used 230 vCPU-hours."]}}